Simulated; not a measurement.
{"formula": "NiIrF6", "space_group": "R-3", "property": "infrared spectrum", "method": {"name": "r²SCAN+U (U = 2.4 eV on Ni), from the harmonic vibrations at Γ and the Born charges, with those charges from Berry phases, and with the electronic permittivity in HSE06", "program": "dft", "known_error": "In our tests of r²SCAN on 200 measured infrared and Raman lines of 41 crystals, half of the frequencies were within 1.6% and nine in ten within 7%, soft ones worst, but no intensity was compared with a measurement; none of those tests was on a magnet."}, "notes": ["In our tests HSE06's electronic permittivity was 5% below the measured one in MnO, and 7 to 25% below PBEsol+U's in four oxides.", "By symmetry, the optical modes are 3Ag + 3Eg, seen in Raman spectra alone; and 4Au + 4Eu, seen in infrared spectra alone.", "Only a few kinds of bond are examined in naming a mode's motion, so it may also stretch others.", "The lines are at their harmonic, transverse frequencies. Stability away from Γ wasn't calculated. Intensities are areas, averaged over directions and for a mole of the formula as it's written. A relative one has the largest as 100, and is null where symmetry forbids the line. Brackets give the direction of the field that is absorbed. Only the main shares of the kinetic energy are given.", "The values leave out spin–orbit coupling.", "The remaining notes are on the crystal's structure and ground state.", "r²SCAN+U can choose the wrong magnetic order, or give one to a crystal that really has none."], "caution": "The crystal's structure or ground state is in some doubt; see the notes after the results.", "structure": {"cell": {"a": 4.957, "c": 13.666}, "sites": [["Ni", "3a", 0, 0, 0], ["Ir", "3b", 0, 0, 0.5], ["F", "18f", 0.0082, 0.3559, 0.2499]], "relaxed_in": "r²SCAN+U (U = 2.4 eV on Ni)", "starting_structure": "a calculated one, made by putting other elements into a structure from the Materials Project or the Crystallography Open Database and relaxing it with the learned potential PET-OMat"}, "values": {"infrared_active_lines": 8, "strongest_line_cm-1": 558, "its_intensity_km_per_mol": 1084, "total_intensity_km_per_mol": 2083, "highest_polar_longitudinal_frequency_cm-1": 656, "lines": [{"frequency_cm-1": 146, "symmetry": "Eg", "relative_intensity": null, "raman_active": true, "kinetic_energy": "F 100%"}, {"frequency_cm-1": 201, "symmetry": "Eu (⊥ c)", "relative_intensity": 6, "raman_active": false, "kinetic_energy": "F 88%"}, {"frequency_cm-1": 218, "symmetry": "Au (∥ c)", "relative_intensity": 6, "raman_active": false, "kinetic_energy": "Ni 65%, F 25%"}, {"frequency_cm-1": 221, "symmetry": "Eu (⊥ c)", "relative_intensity": 3, "raman_active": false, "kinetic_energy": "Ni 52%, Ir 25%, F 23%"}, {"frequency_cm-1": 243, "symmetry": "Ag", "relative_intensity": null, "raman_active": true, "kinetic_energy": "F 100%"}, {"frequency_cm-1": 245, "symmetry": "Au (∥ c)", "relative_intensity": 3, "raman_active": false, "kinetic_energy": "F 80%, Ir 19%"}, {"frequency_cm-1": 256, "symmetry": "Ag", "relative_intensity": null, "raman_active": true, "kinetic_energy": "F 100%"}, {"frequency_cm-1": 276, "symmetry": "Eg", "relative_intensity": null, "raman_active": true, "kinetic_energy": "F 100%"}, {"frequency_cm-1": 366, "symmetry": "Au (∥ c)", "relative_intensity": 3, "raman_active": false, "kinetic_energy": "F 79%, Ni 18%", "motion": "stretches Ni–F"}, {"frequency_cm-1": 373, "symmetry": "Eu (⊥ c)", "relative_intensity": 13, "raman_active": false, "kinetic_energy": "F 71%, Ni 21%", "motion": "stretches Ni–F"}, {"frequency_cm-1": 453, "symmetry": "Eg", "relative_intensity": null, "raman_active": true, "kinetic_energy": "F 100%", "motion": "stretches Ir–F"}, {"frequency_cm-1": 558, "symmetry": "Au (∥ c)", "relative_intensity": 58, "raman_active": false, "kinetic_energy": "F 85%", "motion": "stretches Ir–F"}, {"frequency_cm-1": 558, "symmetry": "Eu (⊥ c)", "relative_intensity": 100, "raman_active": false, "kinetic_energy": "F 86%", "motion": "stretches Ir–F"}, {"frequency_cm-1": 633, "symmetry": "Ag", "relative_intensity": null, "raman_active": true, "kinetic_energy": "F 100%", "motion": "stretches Ir–F"}]}, "ground_state": {"method": "r²SCAN+U", "program": "dft", "energy_above_hull_meV_per_atom": 0, "magnetic_order": "ferromagnetic"}, "notes_on_the_results": {"notes": ["The Born charges, as means over directions and each element's atoms, are 2.46 for Ni, 3.70 for Ir and −1.03 for F. A line's dipole needn't follow from the mean Born charges, since their principal values run from −2.16 to −0.43 for F.", "The remaining notes are on the crystal's structure and ground state.", "The crystal has moments on Ir, which has no U, and in our tests on such compounds the gap in r²SCAN+U was typically a third of HSE06's.", "The ground state leaves out spin–orbit coupling, which is strong on Ir, and can change or remove the moments, and with them the order and any gap.", "A further run with spin–orbit coupling ended with markedly other moments than the ground state's, which may or may not be the coupling's doing."]}, "run_times": {"this_property": ["r²SCAN+U finite-difference Γ-point phonons with their ground state (8 atoms, 432 k-points, spin-polarised): 2.5 min on 16 vCPUs (Intel Xeon).", "r²SCAN+U single point with Berry-phase polarisation (8 atoms, 8×8×8 k-mesh, spin-polarised): 42 s on 4 vCPUs (Intel Xeon).", "r²SCAN+U single point with Berry-phase polarisation, 8 runs (8 atoms, 8×8×8 k-mesh, spin-polarised): 20 to 73 s each on 16 vCPUs, summing to 5.7 min.", "HSE06 single point (8 atoms, 98 k-points, spin-polarised): 22 s on 16 vCPUs (Intel Xeon).", "HSE06 DFPT permittivity and Born charges with their ground state (8 atoms, 98 k-points, further k-points of its own for the field's response, spin-polarised): 3.3 min on 16 vCPUs (Intel Xeon).", "Together these used 3.2 vCPU-hours."]}}